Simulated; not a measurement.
{"formula": "AgCu2InF8", "space_group": "I-4", "property": "band gap and magnetic moments under pressure", "method": {"name": "r²SCAN, from cells of slightly less and more volume with the shape and atoms relaxed, at 0 K", "program": "dft", "known_error": "In our tests of r²SCAN on nine mostly stiff crystals without moments, the gap's dE/d ln V was on average 1.0 eV from the measured one and its dE/dP 7 meV per GPa, though a soft crystal's error per GPa can be many times that, and those tests say nothing of a magnet's slopes."}, "notes": ["The remaining notes are on the crystal's structure and ground state.", "r²SCAN can choose the wrong magnetic order, or give one to a crystal that really has none."], "caution": "Some of these results are doubtful; see the notes after them.", "values": {"gap_slope_with_pressure_meV_per_GPa": -3.8, "gap_slope_with_log_volume_eV": 0.32, "least_direct_gap_slope_with_log_volume_eV": 0.25, "log_moment_slope_with_log_volume": -0.02, "hydrostatic_bulk_modulus_GPa": 82.9}, "structure": {"cell": {"a": 5.406, "c": 10.274}, "sites": [["Ag", "2a", 0, 0, 0], ["Cu", "2b", 0, 0, 0.5], ["Cu", "2c", 0, 0.5, 0.25], ["In", "2d", 0, 0.5, 0.75], ["F", "8g", 0.1277, 0.3004, 0.5689], ["F", "8g", 0.1917, 0.7744, 0.1952]], "relaxed_in": "r²SCAN", "starting_structure": "a calculated one from the Alexandria database"}, "ground_state": {"method": "r²SCAN", "program": "dft", "energy_above_hull_meV_per_atom": 87, "band_gap_eV": 0.46, "magnetic_order": "ferromagnetic", "kind_of_order_is_decided_in_this_method": false}, "notes_on_the_results": {"notes": ["With 2% less and more volume (steps of 0.02 in ln V), and the shape and atoms relaxed, in the same magnetic order, the pressure changes by +1.73 and −1.58 GPa, which is a bulk modulus of 82.9 GPa. Each 1% of volume changes a by 0.11% and c by 0.78%.", "The r²SCAN gap changes by −4 meV when squeezed and by +8 meV when stretched, so dE/d ln V is 0.32 eV and dE/dP is −3.8 meV per GPa. The two sides differ, so that slope is rough.", "The least direct gap changes by −3 meV when squeezed and by +7 meV when stretched, so its dE/d ln V is 0.25 eV and its dE/dP is −3.0 meV per GPa. The two sides differ, so that slope is rough.", "The integral of the spin density's size, which is 0.18 μB per atom, changes by +0.06% when squeezed and by −0.04% when stretched, so d ln m/d ln V is −0.02. The net moment doesn't change.", "Its elastic constants didn't settle whether the structure is mechanically stable, and these results are for it with its symmetry kept.", "A slope of under 1 eV in the volume is within the method's error, so even its sign is unsure.", "The remaining notes are on the crystal's structure and ground state.", "The magnetic order is undecided, since the lowest states are too close to rank with confidence.", "Without a U, the gap in r²SCAN of a compound with moments on an open d shell can be several times too narrow."]}, "run_times": {"this_property": ["r²SCAN relaxation in a fixed cell, 5 runs (12 atoms, 245 k-points, spin-polarised): from 19 s to 26 s (both of those: 4 steps) on 16 vCPUs, summing to 1.9 min.", "r²SCAN single point with band energies, 3 runs (12 atoms, 245 k-points, spin-polarised): from 11 s (bands at 28 k-points) to 15 s (bands at 29 k-points) on 16 vCPUs (AMD EPYC), summing to 40 s.", "Together these used 41 vCPU-minutes."]}}